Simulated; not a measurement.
{"formula": "ScIrGa2", "space_group": "P2_1/m", "property": "optical response and colour of a metal", "method": {"name": "r²SCAN", "program": "dft", "known_error": "In our tests on 21 metals, its reflectance near 633 nm missed the measured one by 4 percentage points in the median, but by 19 to 28 in copper, TiN and AuAl₂, and in an earlier test by 38 in VN."}, "notes": ["The spectrum is that of independent particles, without local fields or spin–orbit coupling. The free electrons' damping isn't calculated, but taken as 0.1 eV. The transitions between bands are smeared by 0.1 eV, and their lifetimes, which would smooth peaks and dips, are left out.", "A reflectance is a flat surface's at normal incidence, and the colour is that of its mirror reflection in daylight. They and ε are means over polarisations. The film is free-standing and has that mean ε, and the sunlight is AM1.5G. The sphere is far smaller than the wavelength, and a value for a range is a mean over photon energy.", "The lowest plasmon is taken as the first energy at which ε₁ rises through zero with an ε₂ under 2, or under 5 if that zero is sharp. The strongest peak of energy loss can lie far higher. Over 8 eV ε₁ often grazes zero, so the plasmon can be many eV wide, and another zero could have counted. Its energy hasn't been tested against measurement."], "values": {"unscreened_plasma_energy_of_free_electrons_eV": 4.85, "least_unscreened_plasma_energy_over_polarisations_eV": 4.45, "polarisation_of_plasmon_and_onset": "in the direction in which the crystal conducts best", "lowest_plasmon_eV": 16.23, "interband_onset_eV": null, "reflectance_percent": {"450 nm": 47, "550 nm": 50, "633 nm": 59, "650 nm": 59}, "permittivity_at_633_nm": {"ε1": -4.7, "ε2": 17}, "interband_ε2": {"0.5 eV": 44, "0.75 eV": 35, "1 eV": 29, "1.25 eV": 25, "1.5 eV": 17, "2 eV": 16, "3 eV": 13, "5 eV": 8.9}, "plasmonic_quality_−ε1/ε2_at_633_nm": 0.27, "colour_CIELAB": {"L*": 77, "a*": 6, "b*": 5, "C*": 8}, "sunlight_absorbed_by_an_opaque_piece_percent": 42, "daylight_through_a_10_nm_film_percent": 32, "width_of_hyperbolic_range_eV": 0.0, "absorption_of_a_small_sphere_in_water_um2_per_um3": {"400 to 700 nm": 18, "700 to 1350 nm": 5.6}, "mean_interband_ε2_from_800_to_2500_nm": 29}, "structure": {"cell": {"a": 4.199, "b": 6.608, "c": 5.245, "beta": 113.28}, "sites": [["Sc", "2e", 0.0827, 0.25, 0.1653], ["Ir", "2e", 0.7987, 0.25, 0.5933], ["Ga", "4f", 0.3681, 0.0506, 0.7341]], "relaxed_in": "r²SCAN", "starting_structure": "a calculated one from the Open Quantum Materials Database"}, "ground_state": {"method": "r²SCAN", "program": "dft", "energy_above_hull_meV_per_atom": 26, "magnetic_order": "none"}, "notes_on_the_results": {"notes": ["The free electrons' plasma energy is 4.85 eV (5.4 along a, 4.6 along b and 4.4 perpendicular to the ab plane). The plasmon is given for light polarised in the direction in which the crystal conducts best. That polarisation's ε₁ first rises through zero at 2.54 eV, but with an ε₂ of 8.4 that is too damped to count as a plasmon. The lowest zero that is sharp, or has little loss, is the plasmon at 16.23 eV.", "For light polarised in the direction in which the crystal conducts best, the ε₂ of the transitions between bands is already over 1 at 0.3 eV, the lowest energy that is looked at, so no onset is given. A clear window, in which it stays under 1 just above the plasmon, is looked for only where the plasmon lies under 5 eV.", "At 633 nm, by axis, ε is −11 + 14i along a, −7.4 + 21i along b and 4.0 + 17i perpendicular to the ab plane. Depending on the polarisation, the reflectance runs from 47 to 67%, a contrast of 19 points by the unrounded values.", "The absorption of a small sphere of it in water has no strong, clear peak between 0.5 and 5 eV, but rises to 58 μm² per μm³ by 5 eV. The sphere's plasmon needs ε₁ near −3.5 and a small ε₂.", "From 2.74 eV to 4.90 eV, ε₁ is negative for one polarisation and positive for another, and that is the widest of several such stretches. But to count as hyperbolic it has to be larger in size than ε₂ in both, and no such range is 0.05 eV wide. Within that stretch it comes nearest at 3.56 eV, where ε is −2.6 + 12i along b and 4.1 + 9.0i along a.", "The remaining notes are on the crystal's structure and ground state.", "The crystal's structure is within 0.1 Å of space group Cmcm."]}, "run_times": {"this_property": ["r²SCAN single point with independent-particle optics (8 atoms, 480 k-points, 240-point k-mesh for the optics, 117 bands, k·p interpolation between the k-points): 2.1 min on 4 vCPUs (AMD EPYC)."]}}